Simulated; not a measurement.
{"formula": "In3AlAs4", "space_group": "P-43m", "property": "a dopant's or impurity's charge states, levels and formation energy", "of": {"defect": "Cr on Al's site"}, "series": ["Guests on Al's site in In3AlAs4 (P-43m)", "Cr on Al's site in different crystals"], "results": {"r²SCAN+rVV10": {"method": {"name": "r²SCAN+rVV10 supercell at one k-point, searched from several starting structures in PBEsol, corrected for its size, and set against HSE06's band edges, with the energies of the states that are stable or nearly so from a larger supercell of 96 atoms at four k-points", "program": "VASP 6.6.1 for the supercells and the alignment of the band edges, and our DFT code for the host's permittivities, gap in HSE06 and competing phases, with our own scripts for the search, the relaxations and the size correction", "known_error": "As it's run here, against 45 measured levels of 3d metals on a site (19 in Si or Ge), this method was 0.21 eV off on average, or 17% of the gap (101% at worst), and mostly too high, where guessing mid-gap is 24% off. Any that it didn't find in the gap (8) count as at its edge. That missed our pass mark, since it often mistook the change from one guest to another. As it's run here, 30 levels of 3d metals were 0.19 eV from measured ones on average, or 22% of their mean depth, and mostly too high. Any that it didn't find in the gap (1) count as at its edge. The tests of the method as it's run here weren't blind: the calculation, and our rules for which values count, were refined after results on those cases had been seen, though nothing was fitted to them. With earlier builds and no larger supercell, a blind test passed our mark on 28 levels of Ti to Cu, nearly all in tetrahedral semiconductors, whose depths were 0.18 eV from measured ones on average (21% of the mean depth), though both in gaps of over 3.5 eV were 0.8 eV too high. Formation energies were checked only for 8 interstitial 3d metals in Si, and were 0.43 eV (16%) from measured ones on average, and mostly too low.", "formation_energies": "They are VASP's, all lowered by 0.01 eV, which is our DFT code's difference from it on single points at a charge of 0, each with its own elements. That is because VASP's PAW files here are lighter."}, "values": {"host_band_gap_in_HSE06_eV": 1.04, "stable_charges": [1, 0, -1], "transition_levels": [{"charges": "+1/0", "above_valence_band_eV": 0.42, "below_conduction_band_eV": 0.62}, {"charges": "0/-1", "above_valence_band_eV": 0.9, "below_conduction_band_eV": 0.14}], "formation_energy_with_fermi_level_at_valence_band_top_eV": {"+2": 1.68, "+1": 1.0, "0": 1.42, "-1": 2.31, "-2": 3.79}, "formation_energy_with_fermi_level_in_mid_gap_eV": 1.42, "growth_for_these_energies": {"favours_the_defect": "most", "chemical_potentials_from_elements_at_0_K_eV": {"Cr": -0.11, "Al": -0.49}, "in_equilibrium_with": ["the phases into which the crystal would decompose, in its place", "solid CrAs (structure from our own calculations)", "solid AlAs from the Materials Project"]}, "unpaired_electrons": {"+1": 2, "0": 3, "-1": 4}}, "bader_charges": {"method": "Bader's partition of r²SCAN+rVV10's density in our DFT code, on VASP's structures and spins, in units of e. They are usually much smaller than formal charges.", "by_the_cell's_charge": {"+1": {"guest": 1.04, "atom_that_it_replaces": 2.08, "nearest_neighbours": [{"element": "As", "count": 4, "mean_charge": -0.84, "in_the_perfect_crystal": -1.15}]}, "0": {"guest": 1.04, "atom_that_it_replaces": 2.08, "nearest_neighbours": [{"element": "As", "count": 4, "mean_charge": -0.89, "in_the_perfect_crystal": -1.15}]}, "−1": {"guest": 0.95, "atom_that_it_replaces": 2.08, "nearest_neighbours": [{"element": "As", "count": 4, "mean_charge": -0.92, "in_the_perfect_crystal": -1.15}]}}}, "second_code": {"method": "Our DFT code repeated the stable states in r²SCAN+rVV10 as single points on VASP's structures and spins, with its own PAW files and its own energies of the elements. It then searched each for a lower electronic state, with the spin free and the atoms held. The structures, the band edges, any change in a larger supercell and any hydrogen-like estimate are taken from the first calculation, so those aren't checked.", "levels_above_valence_band": {"(+1/0)": {"VASP_eV": 0.42, "dft_eV": 0.43, "difference_as_percent_of_the_gap": 1.2}, "(0/−1)": {"VASP_eV": 0.9, "dft_eV": 0.91, "difference_as_percent_of_the_gap": 1.3}}, "formation_energy_from_the_elements_in_mid_gap": {"VASP_eV": 1.81, "dft_eV": 1.8, "difference_as_percent": -0.5}, "search_by_charge": {"+1": "It found no state more than 0.05 eV lower.", "0": "It found no state more than 0.05 eV lower.", "−1": "It found no state more than 0.05 eV lower."}}}, "HSE06": {"method": {"name": "HSE06 supercell at one k-point, with the atoms relaxed from where r²SCAN+rVV10 left them after a search in PBEsol, and corrected for its size, with r²SCAN+rVV10's changes of energy in a larger supercell of 96 atoms at four k-points", "program": "Our DFT code, after the semilocal runs in VASP 6.6.1, with our own scripts for the search, the relaxations and the size correction", "known_error": "As it's run here, against 45 measured levels of 3d metals on a site (19 in Si or Ge), this method was 0.18 eV off on average, or 16% of the gap (101% at worst), where guessing mid-gap is 24% off. Any that it didn't find in the gap (7) count as at its edge. That missed our pass mark, since it often mistook the change from one guest to another. As it's run here, 30 levels of 3d metals were 0.18 eV from measured ones on average, or 21% of their mean depth. Any that it didn't find in the gap (5) count as at its edge. The tests of the method as it's run here weren't blind: the calculation, and our rules for which values count, were refined after results on those cases had been seen, though nothing was fitted to them."}, "values": {"host_band_gap_eV": 1.04, "stable_charges": [1, 0, -1], "transition_levels": [{"charges": "+1/0", "above_valence_band_eV": 0.17, "below_conduction_band_eV": 0.86}, {"charges": "0/-1", "above_valence_band_eV": 0.66, "below_conduction_band_eV": 0.38}], "capture_of_a_carrier": {"check_of_the_relaxation_energy": {"method": "r²SCAN+rVV10 in VASP, on its own structures, corrected for each cell's size", "in_the_first_supercell_at_one_k_point_eV": 0.13, "in_96_atoms_with_four_k_points_eV": 0.11}, "charge_before": -1, "captures": "hole", "zero_phonon_line_eV": 0.66, "relaxation_energy_eV": 0.15, "mean_phonon_energy_meV": 19, "huang_rhys_factor": 7.7, "classical_barrier_to_nonradiative_capture_eV": 0.44, "emission_peak_if_radiative_eV": 0.51, "emission_width_at_300_K_eV": 0.21}}}, "DD-RSH-CAM": {"method": {"name": "DD-RSH-CAM supercell at one k-point, with the atoms relaxed from where r²SCAN+rVV10 left them after a search in PBEsol, and corrected for its size, with r²SCAN+rVV10's changes of energy in a larger supercell of 96 atoms at four k-points", "program": "Our DFT code, after the semilocal runs in VASP 6.6.1, with our own scripts for the search, the relaxations and the size correction", "known_error": "As it's run here, against 42 measured levels of 3d metals on a site (19 in Si or Ge), this method was 0.23 eV off on average, or 19% of the gap (89% at worst), where guessing mid-gap is 24% off. Any that it didn't find in the gap (7) count as at its edge. That missed our pass mark, since it often mistook the change from one guest to another. It gave no value for 3 more. As it's run here, 27 levels of 3d metals were 0.44 eV from measured ones on average, or 51% of their mean depth. We count that as a miss. Any that it didn't find in the gap (7) count as at its edge. It gave no value for 3 more, which may be the harder ones. The tests of the method as it's run here weren't blind: the calculation, and our rules for which values count, were refined after results on those cases had been seen, though nothing was fitted to them."}, "values": {"host_band_gap_eV": 1.15, "stable_charges": [1, 0, -1], "transition_levels": [{"charges": "+1/0", "above_valence_band_eV": 0.01, "below_conduction_band_eV": 1.15}, {"charges": "0/-1", "above_valence_band_eV": 0.38, "below_conduction_band_eV": 0.78}]}}}, "formation_energy_from_the_elements_in_mid_gap": {"about": "The guest comes from its element at 0 K, and any atom that it replaces returns to its own, so no compound limits their chemical potentials. The Fermi level is in the middle of HSE06's gap, and each method has its own lowest charge there. The elements have r²SCAN's structures and magnetic orders in each method, but for weak moments and moves worth under 0.05 eV, and any change that r²SCAN found in a larger supercell is added in each. Unless it's noted otherwise, the r²SCAN and rev-vdW-DF2 values are VASP's, shifted by our DFT code's difference from it on single points in r²SCAN. The HSE06 value comes from the same code and supercells as its levels, with no dispersion forces. The rev-vdW-DF2 value comes from single points in VASP on r²SCAN's structures and spins, at each charge within 0.5 eV of the lowest in r²SCAN. HSE06's and rev-vdW-DF2's formation energies haven't been checked against measurements. The charge in mid-gap is 0 in r²SCAN+rVV10, 0 in HSE06, +1 in rev-vdW-DF2. HSE06's value rests on elemental Cr, and a hybrid is poorly suited to a magnetic metal.", "r²SCAN+rVV10": {"program": "VASP, shifted towards our DFT code", "charge": 0, "energy_eV": 1.8}, "HSE06": {"program": "our DFT code", "charge": 0, "energy_eV": 1.71, "by_charge_with_fermi_level_at_valence_band_top_eV": {"+1": 1.54, "0": 1.71, "−1": 2.37}}, "rev-vdW-DF2": {"program": "VASP, shifted towards our DFT code", "charge": 1, "energy_eV": 1.9}, "agreement": {"on_the_sign": "they agree", "spread_eV": 0.19, "spread_as_percent_of_the_mean_size": 11}}, "explaining_quantities": {"about": "These are for the first supercell, and the charges that came out stable, except those whose energy is only an estimate. Each functional relaxes from the last one's structure, and stops once it's predicted to gain under 8 meV more (16 in r²SCAN, after its first step), so distances may be a few hundredths of an Å off its own minimum, or still the last one's. One k-point can split bonds that should be equal, by as much as 6% for a soft centre in a narrow gap, and so a splitting of that size doesn't show a real distortion. A guest's move off its site may be false too. Orbitals are Kohn–Sham ones at the supercell's one k-point, which misses the band edges, and count from that functional's own valence-band top with no correction for the cell's charge, so they aren't transition levels. The nearest atoms needn't all be bonded.", "host_band_edges_on_r²SCAN+rVV10's_structure_with_the_mean_potentials_aligned": {"r²SCAN+rVV10": {"valence_band_top_eV": 0.0, "conduction_band_bottom_eV": 0.74}, "HSE06": {"valence_band_top_eV": -0.17, "conduction_band_bottom_eV": 0.87}}, "host_static_permittivity_in_r²SCAN_principal_values": [13.6, 13.6, 13.6], "r²SCAN+rVV10": {"moments_and_shares": "within VASP's atomic spheres", "nearest_atoms_of_the_replaced_atom_Å": {"As": [2.48, 2.48, 2.48, 2.48]}, "by_charge": {"+1": {"nearest_atoms_Å": {"As": [2.42, 2.42, 2.42, 2.42]}, "guest_off_its_site_Å": 0.01, "largest_move_of_a_host_atom_Å": 0.07, "the_cell's_moment_μB": 2, "moment_on_the_guest_μB": 2.57, "highest_filled_orbital": {"eV": -0.48, "percent_on_the_guest": 6}, "lowest_empty_orbital": {"eV": 0.35, "percent_on_the_guest": 50}}, "0": {"nearest_atoms_Å": {"As": [2.46, 2.46, 2.47, 2.47]}, "guest_off_its_site_Å": 0.1, "largest_move_of_a_host_atom_Å": 0.1, "the_cell's_moment_μB": 3, "moment_on_the_guest_μB": 2.92, "highest_filled_orbital": {"eV": 0.12, "percent_on_the_guest": 44}, "lowest_empty_orbital": {"eV": 0.61, "percent_on_the_guest": 57}}, "-1": {"nearest_atoms_Å": {"As": [2.49, 2.49, 2.5, 2.5]}, "guest_off_its_site_Å": 0.0, "largest_move_of_a_host_atom_Å": 0.1, "the_cell's_moment_μB": 4, "moment_on_the_guest_μB": 3.27, "highest_filled_orbital": {"eV": 0.52, "percent_on_the_guest": 58}, "lowest_empty_orbital": {"eV": 1.01, "percent_on_the_guest": 64}}}}, "HSE06": {"moments_and_shares": "Hirshfeld's and Voronoi's, in our DFT code", "nearest_atoms_of_the_replaced_atom_Å": {"As": [2.48, 2.48, 2.48, 2.48]}, "by_charge": {"+1": {"nearest_atoms_Å": {"As": [2.44, 2.45, 2.45, 2.45]}, "guest_off_its_site_Å": 0.01, "largest_move_of_a_host_atom_Å": 0.04, "the_cell's_moment_μB": 2, "moment_on_the_guest_μB": 3.1, "highest_filled_orbital": {"eV": -0.54, "percent_on_the_guest": 1}, "lowest_empty_orbital": {"eV": 0.58, "percent_on_the_guest": 33}}, "0": {"nearest_atoms_Å": {"As": [2.48, 2.48, 2.49, 2.49]}, "guest_off_its_site_Å": 0.11, "largest_move_of_a_host_atom_Å": 0.12, "the_cell's_moment_μB": 3, "moment_on_the_guest_μB": 3.34, "highest_filled_orbital": {"eV": -0.17, "percent_on_the_guest": 17}, "lowest_empty_orbital": {"eV": 0.94, "percent_on_the_guest": 44}}, "-1": {"nearest_atoms_Å": {"As": [2.52, 2.52, 2.53, 2.53]}, "guest_off_its_site_Å": 0.0, "largest_move_of_a_host_atom_Å": 0.11, "the_cell's_moment_μB": 4, "moment_on_the_guest_μB": 3.71, "highest_filled_orbital": {"eV": 0.11, "percent_on_the_guest": 28}, "lowest_empty_orbital": {"eV": 1.71, "percent_on_the_guest": 54}}}}, "DD-RSH-CAM": {"moments_and_shares": "Hirshfeld's and Voronoi's, in our DFT code", "nearest_atoms_of_the_replaced_atom_Å": {"As": [2.48, 2.48, 2.48, 2.48]}, "by_charge": {"+1": {"nearest_atoms_Å": {"As": [2.48, 2.5, 2.51, 2.51]}, "guest_off_its_site_Å": 0.05, "largest_move_of_a_host_atom_Å": 0.05, "the_cell's_moment_μB": 2, "moment_on_the_guest_μB": 3.5, "highest_filled_orbital": {"eV": -0.54, "percent_on_the_guest": 1}, "lowest_empty_orbital": {"eV": 0.35, "percent_on_the_guest": 19}}, "0": {"nearest_atoms_Å": {"As": [2.5, 2.5, 2.51, 2.51]}, "guest_off_its_site_Å": 0.13, "largest_move_of_a_host_atom_Å": 0.14, "the_cell's_moment_μB": 3, "moment_on_the_guest_μB": 3.48, "highest_filled_orbital": {"eV": -0.32, "percent_on_the_guest": 8}, "lowest_empty_orbital": {"eV": 1.03, "percent_on_the_guest": 41}}, "-1": {"nearest_atoms_Å": {"As": [2.54, 2.55, 2.55, 2.55]}, "guest_off_its_site_Å": 0.0, "largest_move_of_a_host_atom_Å": 0.12, "the_cell's_moment_μB": 4, "moment_on_the_guest_μB": 3.77, "highest_filled_orbital": {"eV": -0.13, "percent_on_the_guest": 13}, "lowest_empty_orbital": {"eV": 2.29, "percent_on_the_guest": 48}}}}}, "structure": {"host": {"relaxed_in": "r²SCAN+rVV10", "relaxed_by": "our DFT code", "cell": {"a": 5.973}, "sites": [["In", "3c", 0, 0.5, 0.5], ["Al", "1a", 0, 0, 0], ["As", "4e", 0.2392, 0.2392, 0.2392]], "starting_structure": "an ordered model of a disordered alloy, made by putting other elements into a structure from the Materials Project or the Crystallography Open Database and relaxing it with the learned potential PET-OMat"}, "defect_in_r²SCAN+rVV10": {"supercell_vectors_Å": [[-5.973, -5.973, 5.973], [-5.973, 5.973, 5.973], [-5.973, 0.0, -11.945]], "the_16_nearest_atoms_from_the_guest_by_charge_Å": {"+1": [["As", 1.41, 1.39, 1.39], ["As", 1.4, -1.39, -1.4], ["As", -1.39, 1.39, -1.41], ["As", -1.4, -1.4, 1.39], ["In", -0.01, 2.99, 2.98], ["In", 0.04, -2.99, 2.98], ["In", -2.98, -2.99, -0.03], ["In", -2.98, 0.01, 2.99], ["In", -2.99, 2.98, 0.0], ["In", 2.99, -2.99, 0.01], ["In", -0.02, -2.99, -3.0], ["In", 3.0, -0.02, 2.98], ["In", -2.99, -0.02, -3.0], ["In", 0.02, 2.99, -3.0], ["In", 3.0, 2.99, -0.03], ["In", 2.99, 0.01, -3.01]], "0": [["As", 1.51, -1.29, -1.45], ["As", -1.51, -1.28, 1.46], ["As", 1.42, 1.48, 1.38], ["As", -1.43, 1.48, -1.36], ["In", 0.0, -2.85, -2.96], ["In", 0.0, -2.85, 2.96], ["In", -3.01, -2.89, 0.02], ["In", 3.02, -2.89, -0.02], ["In", -3.0, 0.09, -2.97], ["In", 3.0, 0.09, 2.97], ["In", -0.01, 3.04, -2.95], ["In", 0.01, 3.04, 2.96], ["In", 3.0, 3.06, -0.01], ["In", -3.0, 3.06, 0.01], ["In", 3.06, 0.08, -3.03], ["In", -3.06, 0.08, 3.04]], "-1": [["As", -1.47, -1.37, 1.47], ["As", 1.47, -1.37, -1.47], ["As", 1.48, 1.36, 1.48], ["As", -1.48, 1.36, -1.48], ["In", 2.97, 2.93, 0.03], ["In", -2.97, 2.93, -0.03], ["In", 0.04, 2.94, 2.97], ["In", -0.03, 2.93, -2.98], ["In", -2.97, -2.94, 0.03], ["In", -0.03, -2.95, 2.98], ["In", 2.98, -2.94, -0.04], ["In", 0.04, -2.95, -2.98], ["In", 3.04, 0.02, 3.04], ["In", -3.03, 0.02, -3.05], ["In", -3.05, -0.04, 3.03], ["In", 3.05, -0.04, -3.03]]}}}, "notes": {"on all the methods": ["Charges from +3 to −3 were calculated, in a supercell of 48 atoms whose images lie 10.3 Å apart. There, at one mean-value k-point, away from Γ, VASP relaxed 60 defect structures with PBEsol, and then, with r²SCAN+rVV10, the best at each charge that the defect held. A relaxation stops, often at its first step in the second functional, once it is predicted to gain under 4 meV more in the first or 8 meV in the second (16 after its first step), and that gain is counted. One that runs out of steps may have up to 50 meV left. The size correction (after Kumagai and Oba) uses a static permittivity of 13.6. Of the structures in PBEsol, 24 began from random distortions, at charges of +1, 0, −1 and −2. Where PBEsol left other forms near the best there, the lowest few were relaxed in r²SCAN+rVV10 too. That stage found no clearly lower state that is counted.", "Only the nearest neighbours are listed, so longer bonds may be left out.", "Every value leaves out spin–orbit coupling, which in r²SCAN+rVV10 narrows the host's gap by 0.10 eV (14%).", "The host was relaxed with its symmetry kept. On a coarser k-mesh that both codes took, VASP's gap with the supercell's PAW files differs from our DFT code's in HSE06 by −0.013 eV (−1.3%), and in DD-RSH-CAM by −0.074 eV (−6.4%). The conduction-band bottom is set by our DFT code's gap, so depths below it from VASP's cells would change by as much against VASP's own.", "DD-RSH-CAM's share of exact exchange comes from the electronic permittivity in r²SCAN, and wasn't made self-consistent. Fitted to the screening in the random-phase approximation on r²SCAN's bands, its inverse range is 1.17 Å⁻¹.", "The search can still miss a lower structure. In 91 settled defects of a random sample, twelve further random starting structures at each charge that they held lowered the least energy at some Fermi level by over 0.1 eV in 11, in r²SCAN's first supercell. The median of those falls was 0.4 eV (17% of the gap), and the largest 1.9 eV. Counting unstable charges too, 27 of 424 states fell by over 0.1 eV. This record's values include no such further random structures.", "To scale any error here, 0.1 eV is 9.6% of this crystal's gap in HSE06. The tests and other runs of ours that the methods' notes cite mostly used earlier builds of the programs."], "on r²SCAN+rVV10": ["Aligned by the mean electrostatic potential, HSE06's valence-band top lies 0.17 eV below r²SCAN+rVV10's, and its conduction-band bottom 0.13 eV above r²SCAN+rVV10's, whose gap is 0.74 eV with the supercell's settings. Unless it is said below, a deep level stays put while those edges move, so its depth changes by that edge's shift.", "With r²SCAN+rVV10, VASP also relaxed the states that are stable or nearly so in a larger supercell, of 96 atoms whose images lie 14.6 Å apart, and corrected them likewise. That changed their energies by −0.24 eV at +1, −0.10 eV at 0 and −0.01 eV at −1. In that cell they and the perfect crystal were last relaxed with four k-points in place of one, which by itself changed their energies by up to 0.05 eV. The results include those changes, while the structures and the relaxation that follows a capture are the first cell's. Any other charge takes the change of the nearest one that was repeated. Counting from the valence-band top, the first cell alone gave (+1/0) at 0.28 eV; (0/−1) at 0.81 eV. A still larger cell might move (+1/0) and the formation energy by up to as much again, either way.", "At a charge of +1, with two unpaired electrons and 81% of the atoms' spin on one Cr, it has 4 As at 2.42 Å, where Al had 4 As at 2.47 Å. At a charge of 0, with three unpaired electrons and 87% of the atoms' spin on one Cr, it has 4 As at 2.46 Å, where Al had 4 As at 2.47 Å. At a charge of −1, with four unpaired electrons and 90% of the atoms' spin on one Cr, it has 4 As at 2.49 Å, where Al had 4 As at 2.47 Å.", "These energies put the crystal 8 meV per atom above its competing phases of other formulas, which is within the functional's error, so it is taken as level with them, which narrows the chemical potentials' range or fixes them.", "At a charge of +1 the defect can capture an electron from the conduction-band bottom, which frees 0.62 eV. The atoms then move, by 2.9 amu^½ Å in mass-weighted distance, and give 0.18 eV to phonons. Of that relaxation, 0.03 eV is the correction for the cell's size, mostly for the ions' polarisation beyond it. The motion and its forces are only those within the cell. By the forces that set off that motion, the phonons' mean energy is 21 meV. Any error in HSE06's gap passes into these energies. This isn't the light of a transition within Cr's own d or f shells, which wasn't calculated. In our tests of an earlier version of this method in GaN, emission peaks were 0.15 to 0.9 eV too low, or 4 to 26% of its gap. In r²SCAN+rVV10 a larger supercell with four k-points makes the relaxation energy 33% lower. If the defect's level is nearly degenerate, those four can hide a real Jahn–Teller distortion, and that cell's value may itself be too low. Neither cell's value is known to be right. This capture's own is the first cell's, so it and the distance, Huang–Rhys factor, barrier and emission that go with it can't be trusted. The zero-phonon line doesn't depend on it.", "Where Cr has a partly filled d or f shell, its levels are less sure, since r²SCAN misplaces such a shell.", "With the Fermi level at the valence-band top, the formation energy is 2.81 eV at a charge of +3. By these runs that charge is never stable, and in a larger cell the defect may not keep it.", "At a charge of +2, where it isn't stable, the last carriers may be the band's own, which only so small a cell holds near the defect.", "The chemical potentials rest on energies at 0 K in r²SCAN+rVV10, by our DFT code, of the elements, the host and any competing phases, each relaxed within its symmetry and searched for lower magnetic states in small cells. Those phases were picked from lists of known and predicted crystals by earlier calculations and learned potentials' estimates, so one may have been missed. Unmeasured cells that seem to be only the host with a little of the guest weren't counted.", "The formation energy depends only on the difference between the two chemical potentials, and other pairs may give the same."], "on HSE06": ["Our DFT code then relaxed the perfect cell and six of the defect's structures in HSE06, on the same lattice but without dispersion forces. The perfect cell's atoms hardly moved. The valence-band top and the gap of 1.04 eV are HSE06's by our DFT code for the crystal's own cell, whose atoms were relaxed likewise, but on a k-mesh and with its symmetry kept. That hardly changed the gap.", "At each structure's end our DFT code searched for a lower electronic state, with the net spin free. The atoms were held in that search, so it can miss a state that is lower only once they have moved. At a charge of +3 it found a state 0.72 eV lower, with a net moment of 0.0 μB, which isn't counted, since a carrier is in a band or a wide orbital there, which gains too much by exchange with itself in so small a cell.", "With r²SCAN+rVV10, VASP also relaxed the states that are stable or nearly so in a larger supercell, of 96 atoms whose images lie 14.6 Å apart, and corrected them likewise. That changed their energies by −0.24 eV at +1, −0.10 eV at 0 and −0.01 eV at −1. In that cell they and the perfect crystal were last relaxed with four k-points in place of one, which by itself changed their energies by up to 0.05 eV. HSE06 wasn't run in that cell, and its energies at those charges are given the same changes. A still larger cell might move a level by up to as much again, either way. Any other charge takes the change of the nearest one that was repeated.", "As the Fermi level rises through the gap, the defect's charge goes from +1 to 0, then −1. (+1/0) lies 0.17 eV above the valence-band top and 0.86 eV below the conduction-band bottom. (0/−1) lies 0.66 eV above the valence-band top and 0.38 eV below the conduction-band bottom.", "Counting from the valence-band top, the study from r²SCAN+rVV10's energies, in the same gap, has (+1/0) at 0.42 eV; (0/−1) at 0.90 eV.", "At a charge of +1, with two unpaired electrons and 74% of the atoms' spin on one Cr, it has 4 As at 2.45 Å, where Al had 4 As at 2.47 Å. At a charge of 0, with three unpaired electrons and 88% of the atoms' spin on one Cr, it has 4 As at 2.49 Å, where Al had 4 As at 2.47 Å. At a charge of −1, with four unpaired electrons and 93% of the atoms' spin on one Cr, it has 4 As at 2.52 Å, where Al had 4 As at 2.47 Å.", "The defect's own relaxation in HSE06 gained 0.03 eV at +3, 0.05 eV at +2, 0.02 eV at +1, 0.02 eV at 0, 0.02 eV at −1 and 0.01 eV at −2.", "At a charge of −1 the defect can capture a hole from the valence-band top, which frees 0.66 eV. The atoms then move, by 3.2 amu^½ Å in mass-weighted distance, and give 0.15 eV to phonons, so the emission peaks at 0.51 eV. Of that relaxation, 0.03 eV is the correction for the cell's size, mostly for the ions' polarisation beyond it. The motion and its forces are only those within the cell. By the forces that set off that motion, the phonons' mean energy is 19 meV, and so the Huang–Rhys factor is 7.7. That makes the band 0.13 eV wide at half its height in the cold, and 0.21 eV at 300 K. The two states' parabolas cross 0.44 eV up, which is the classical barrier to capture without light. Any error in HSE06's gap passes into these energies. Stiff modes rule the phonons' mean energy, so the Huang–Rhys factor is a lower bound. This isn't the light of a transition within Cr's own d or f shells, which wasn't calculated. This hybrid's light, as it's calculated here, wasn't checked against measurement.", "Where Cr has a partly filled d or f shell, its levels are less sure, since its starting structures and spins come from semilocal functionals, and a hybrid too can misplace such a shell."], "on DD-RSH-CAM": ["Our DFT code then relaxed the perfect cell and six of the defect's structures in DD-RSH-CAM, on the same lattice but without dispersion forces. The perfect cell's atoms hardly moved. The valence-band top and the gap of 1.15 eV are DD-RSH-CAM's by our DFT code for the crystal's own cell, whose atoms were relaxed likewise, but on a k-mesh and with its symmetry kept. That hardly changed the gap. DD-RSH-CAM's share of exact exchange falls from 100% at short range to 9% at long range, which is the inverse of the crystal's electronic permittivity, and is half way between at 0.4 Å.", "At each structure's end our DFT code searched for a lower electronic state, with the net spin free. The atoms were held in that search, so it can miss a state that is lower only once they have moved. At a charge of +3 it found a state 2.41 eV lower, with a net moment of 0.0 μB, which isn't counted, since a carrier is in a band or a wide orbital there, which gains too much by exchange with itself in so small a cell.", "With r²SCAN+rVV10, VASP also relaxed the states that are stable or nearly so in a larger supercell, of 96 atoms whose images lie 14.6 Å apart, and corrected them likewise. That changed their energies by −0.24 eV at +1, −0.10 eV at 0 and −0.01 eV at −1. In that cell they and the perfect crystal were last relaxed with four k-points in place of one, which by itself changed their energies by up to 0.05 eV. DD-RSH-CAM wasn't run in that cell, and its energies at those charges are given the same changes. A still larger cell might move a level by up to as much again, either way. Any other charge takes the change of the nearest one that was repeated.", "As the Fermi level rises through the gap, the defect's charge goes from +1 to 0, then −1. (+1/0) lies 0.01 eV above the valence-band top and 1.15 eV below the conduction-band bottom. (0/−1) lies 0.38 eV above the valence-band top and 0.78 eV below the conduction-band bottom.", "Counting from the valence-band top, the study from r²SCAN+rVV10's energies, in HSE06's gap of 1.0 eV, has (+1/0) at 0.42 eV; (0/−1) at 0.90 eV. That puts (+1/0) 0.62 eV and (0/−1) 0.14 eV below HSE06's conduction-band bottom.", "At a charge of +1, with two unpaired electrons and 70% of the atoms' spin on one Cr, it has 4 As at 2.50 Å, where Al had 4 As at 2.47 Å. At a charge of 0, with three unpaired electrons and 86% of the atoms' spin on one Cr, it has 4 As at 2.50 Å, where Al had 4 As at 2.47 Å. At a charge of −1, with four unpaired electrons and 94% of the atoms' spin on one Cr, it has 4 As at 2.55 Å, where Al had 4 As at 2.47 Å.", "In DD-RSH-CAM some of the charge is in a band at a charge of +2, so that state is left out.", "The defect's own relaxation in DD-RSH-CAM gained 0.10 eV at +3, 0.10 eV at +1, 0.04 eV at 0, 0.08 eV at −1 and 0.03 eV at −2.", "At a charge of 0 the defect can capture an electron from the conduction-band bottom, which frees 0.78 eV. The atoms then move, by 3.3 amu^½ Å in mass-weighted distance, and give 0.19 eV to phonons, so the emission peaks at 0.58 eV. Of that relaxation, 0.03 eV is the correction for the cell's size, mostly for the ions' polarisation beyond it. The motion and its forces are only those within the cell. By the forces that set off that motion, the phonons' mean energy is 22 meV, and so the Huang–Rhys factor is 8.8. That makes the band 0.15 eV wide at half its height in the cold, and 0.24 eV at 300 K. The two states' parabolas cross 0.44 eV up, which is the classical barrier to capture without light. Any error in DD-RSH-CAM's gap passes into these energies. Stiff modes rule the phonons' mean energy, so the Huang–Rhys factor is a lower bound. This isn't the light of a transition within Cr's own d or f shells, which wasn't calculated. This hybrid's light, as it's calculated here, wasn't checked against measurement.", "Where Cr has a partly filled d or f shell, its levels are less sure, since its starting structures and spins come from semilocal functionals, and a hybrid too can misplace such a shell.", "The level (+1/0) lies so near the valence-band top that the charge +1 may not be stable."]}, "run_times": ["HSE06 single point, with a search for lower states, in our DFT code, 2 runs (48 atoms): 263 to 2,175 s each on 8 vCPUs (AMD EPYC, Intel Xeon).", "HSE06 relaxation, with a search for lower states, in our DFT code, 7 runs (48 atoms): 142 to 1,640 s each on 8 vCPUs (AMD EPYC, Intel Xeon).", "HSE06 band edges of the host in our DFT code, 2 runs (8 atoms): 15 to 27 s each on 16 vCPUs (Intel Xeon).", "HSE06 relaxation of the host's own cell in our DFT code (8 atoms): 22 s on 8 vCPUs (Intel Xeon).", "DD-RSH-CAM single point, with a search for lower states, in our DFT code, 2 runs (48 atoms): 393 to 1,007 s each on 8 vCPUs (AMD EPYC, Intel Xeon).", "DD-RSH-CAM relaxation, with a search for lower states, in our DFT code, 7 runs (48 atoms): 282 to 9,411 s each on 8 vCPUs (AMD EPYC, Intel Xeon).", "DD-RSH-CAM band edges of the host in our DFT code, 2 runs (8 atoms): 15 to 18 s each on 16 vCPUs (AMD EPYC).", "DD-RSH-CAM relaxation of the host's own cell in our DFT code (8 atoms): 57 s on 8 vCPUs (Intel Xeon).", "HSE06 single point of a reference in our DFT code, 2 runs (1 to 2 atoms): 7 to 29 s each on 8 vCPUs (AMD EPYC).", "r²SCAN+rVV10 single point, with a search for lower states, in our DFT code, 4 runs (48 atoms): 69 to 115 s each on 8 vCPUs (AMD EPYC, Intel Xeon).", "r²SCAN+rVV10 single point of a reference in our DFT code, 2 runs (1 to 2 atoms): 6 s each on 8 vCPUs (AMD EPYC, Intel Xeon)."]}